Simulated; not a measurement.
{"film": "amorphous Ga–Zn oxide (Ga:Zn = 1:5)", "defect": "an oxygen vacancy", "method": "Plane-wave PAW DFT in VASP 6.6.1, with the potentials In_d, Ga_d_GW, Zn, O and H, at 450 eV, in a periodic amorphous cell of about 72 metal atoms, made self-consistent at the one k-point (¼, ¼, ¼). Each run begins with a rough one in PBEsol, which in a charged cell gives a BRMIX warning, as it starts from neutral atoms. Every run is a single point at a structure that r²SCAN relaxed in our DFT code, in a cell that a learned potential had quenched. A defect's structure is a minimum from a search about one site. It needn't be the lowest there, nor its charge the stable one. The cell has one defect for about 100 O, and a uniform background cancels any charge. Its O are matched to the perfect film's by the least movement, which also names any vacant site, and a distance from the defect is from the nearest of that site and its H. r²SCAN and LAK are meta-GGAs, and HSE06 is a screened hybrid. A shift is a core electron's binding energy, as XPS sees it, less its element's mean in the perfect cell. An initial-state shift has no hole, and is that of the depth of r²SCAN's 1s level, for the metals too. A shift with the hole comes from the cost in total energy of taking an electron from one atom's O 1s, In 3d, Ga 2p or Zn 2p shell and out of the cell, while the valence electrons relax, without spin, and the atoms and the other core electrons are held. That cost less the 1s level's depth is set against its mean over eight O, or two atoms of that metal, drawn at random from the perfect cell, and the difference is added to the initial-state shift. A defect's cell is aligned with the perfect one on the levels of the half of the atoms that lie furthest from the defect. The atoms described are any hydroxyl's O, the nearest metal to any H on metal and, where electrons are trapped, the nearby metal or pair of metals whose spheres gain most s electrons in r²SCAN. Beside an H, those must also match the metals that hold the electrons in our DFT code. If that leaves no O or no metal, the most changed one is added, which is that within 4 Å whose 1s level the defect moves most, up or down. In, Ga and Zn count as bonded to O within 2.65, 2.35 and 2.5 Å, and to H within 2.45, 2.2 and 2.25, and H to O within 1.3.", "film's_making": "The film is modelled by 7 cubic, periodic and stoichiometric cells of 150 atoms, with no surface and no hydrogen of their own. A learned potential cooled each from a melt, at 30 K/ps from 1,900 to 700 K, at no pressure. Most compositions were cooled more slowly, but those like this one then tend to crystallise. 1 more of this film's cells was dropped for beginning to crystallise. r²SCAN relaxed the cells to zero pressure, though a cube keeps a shear stress of about 1 GPa, and aged them: it put a vacancy (neutral, and +2) or a proton at each O, or a hydride beside each metal atom, relaxed, undid that and relaxed again, and kept any form that was over 0.04 eV lower with no O–O or metal–metal bond. A wider search can still find lower ones. A sputtered or ALD film isn't made so, and its structure may differ.", "known_errors": "An initial-state shift can have the wrong sign beside a defect: in our first 450 or so defects, r²SCAN's hole added 0.4 to 1.0 eV at a hydroxyl, and took 0.3 to 1.0 eV from a metal with trapped electrons, 0.2 ± 0.1 from a hydride's metal and 0.1 ± 0.2 from an O beside a vacancy. Beside a charged defect that was alone, with no free carriers, the shifts would be roughly 0.2 eV higher for each positive charge and lower for each negative one, which can be 100% of them, and that isn't added. The few drawn atoms leave the zero of the shifts with a hole unsure by about 0.04 eV, or 8% of a shift of 0.5 eV. In five defects' cells, a cutoff of 600 eV or four k-points moved r²SCAN's shifts by at most 0.01 eV, or 2% of their mean size. Between gases, such shifts were within about 5% of those of PySCF with all electrons, though each metal had only two or three gases. No larger cell was tried, and no second code has repeated a film.", "lab_check": "Against hydroxyls' measured O 1s shifts in eight crystalline hydroxides and oxyhydroxides, r²SCAN's were 14% (0.16 eV) off on average, mostly too small, which passes our bar of 25%. LAK's and HSE06's were 12% off. In amorphous InGaZnO₄, ZnGa₂O₄ and ZnAl₂O₄, seven separations of O 1s from a metal's line, less the same in that metal's own oxide, were 92% (0.23 eV) off in r²SCAN, which misses that bar, though the sources themselves scatter by 0.1 to 0.3 eV. The shifts of metal–metal bonds in GaSe and InSe had the right sign and were 33% too small, but are too few for a test. No shift at a vacancy or a hydride was checked.", "series": "XPS shifts: oxygen vacancies in amorphous Ga–Zn oxide (Ga:Zn = 1:5)", "cell": {"name": "cell 7, site 113", "atoms_with_no_defect": "Ga12 Zn60 O78", "side_Å": 12.29, "film's_density_g/cm³": 5.27}, "charge": "0", "metals_about_the_vacant_site_in_the_perfect_film": "Zn5", "atoms_within_4_Å_of_the_defect_or_described_below,_by_their_numbers_in_this_cell,_xyz_in_Å": "the vacant site: 0.00 0.00 0.00; Zn 27: -1.74 0.66 -0.57; Zn 39: -0.16 -1.15 -1.57; Zn 70: 0.75 1.05 -1.62; Zn 54: 0.74 -2.04 1.01; Zn 24: -0.47 0.78 2.44; O 86: -0.77 2.29 -1.27; O 107: -0.30 -1.13 2.51; O 105: -0.36 -2.72 -0.47; O 116: -1.99 -0.25 -2.30; Zn 12: 0.19 3.12 0.20; O 119: 0.58 2.36 2.01; O 113: 2.54 -1.36 1.29; Zn 49: 3.16 0.06 0.08; O 126: 2.60 1.47 -1.19; O 131: -3.37 1.15 0.29; O 79: 1.16 -1.76 -2.89; O 94: 1.20 1.28 -3.55; Zn 52: -2.06 -2.05 2.71", "about_this_form": ["In r²SCAN this form's highest filled level lies 0.3 to 0.7 eV under the conduction edge. ", "The perfect film here is a lower form of the cell, to which the search for this defect led, though the drawn atoms are the first form's."], "atoms": [{"line": "O 1s of atom 105", "is": "the most changed O within 4 Å", "neighbours_(and_how_many_O_each_metal_has)": "Zn at 1.93 Å (3 O), Zn at 1.97 Å (4 O), Zn at 2.01 Å (4 O), Zn at 2.02 Å (4 O)", "from_the_defect_Å": 2.79, "in_the_perfect_film": "Zn at 1.93 Å (4 O), Zn at 1.97 Å (4 O), Zn at 1.99 Å (4 O), Zn at 2.02 Å (5 O)", "moved_from_there_Å": 0.05, "initial-state_shift_in_r²SCAN_eV": 0.17, "of_which_the_change_from_the_perfect_film_eV": 0.29, "shift_with_the_hole_eV": {"r²SCAN": -0.02, "LAK": -0.03, "HSE06": -0.04}}, {"line": "Zn 2p of atom 39", "is": "a metal with a share of the trapped electrons", "neighbours": "O at 1.93, 1.97 and 2.16 Å; nearest metal Zn at 2.38 Å", "from_the_defect_Å": 1.95, "in_the_perfect_film": "O at 1.93, 1.94, 1.97 and 2.18 Å; nearest metal Zn at 2.65 Å", "moved_from_there_Å": 0.28, "s_electrons_gained_in_r²SCAN": 0.07, "initial-state_shift_in_r²SCAN_eV": 0.9, "of_which_the_change_from_the_perfect_film_eV": 0.49, "shift_with_the_hole_eV": {"r²SCAN": 0.0, "LAK": -0.08, "HSE06": -0.08}}, {"line": "Zn 2p of atom 70", "is": "a metal with a share of the trapped electrons", "neighbours": "O at 1.95, 1.99 and 1.99 Å; nearest metal Zn at 2.38 Å", "from_the_defect_Å": 2.07, "in_the_perfect_film": "O at 1.93, 1.97, 2.00 and 2.04 Å; nearest metal Zn at 2.65 Å", "moved_from_there_Å": 0.12, "s_electrons_gained_in_r²SCAN": 0.06, "initial-state_shift_in_r²SCAN_eV": 0.74, "of_which_the_change_from_the_perfect_film_eV": 0.34, "shift_with_the_hole_eV": {"r²SCAN": -0.05, "LAK": -0.13, "HSE06": -0.12}}], "other_atoms_within_4_Å": {"columns": "the atom (and its neighbours), its distance from the defect in Å, its initial-state shift in r²SCAN, and the change in that from the perfect film, in eV", "rows": ["Zn 27 (3 O, was 4 O) 1.94 0.76 0.58", "Zn 54 (4 O, was 5 O) 2.40 0.10 0.38", "Zn 24 (3 O, was 4 O) 2.60 0.90 0.38", "O 86 (GaZn3) 2.73 0.31 0.14", "O 107 (GaZn3) 2.77 0.52 0.11", "O 116 (Zn4) 3.05 0.15 -0.01", "Zn 12 (4 O) 3.13 0.32 0.07", "O 119 (Zn4) 3.15 0.36 0.19", "O 113 (Zn4) 3.16 -0.34 0.20", "Zn 49 (4 O) 3.16 -0.36 0.10", "O 126 (Zn4) 3.21 0.16 0.06", "O 131 (Zn4) 3.57 0.06 0.09", "O 79 (Zn4) 3.58 -0.13 -0.04", "O 94 (Zn4) 3.96 0.28 -0.07", "Zn 52 (4 O) 3.98 0.23 0.36"]}, "initial-state_shifts_in_r²SCAN_of_the_cell's_77_O": {"mean_change_from_the_perfect_film_of_the_10_within_4_Å_eV": 0.1, "greatest_eV": {"here": 1.04, "at_the_same_sites_in_the_perfect_film": 1.01}, "number_over_+0.8_eV": {"here": 1, "at_the_same_sites_in_the_perfect_film": 1}}, "mean_seconds_for_one_hole_on_16_vCPUs,_with_the_last_two_starting_from_r²SCAN's_orbitals": {"the start in PBEsol": 195, "r²SCAN": 217, "LAK": 236, "HSE06": 2139}, "run_times": ["r²SCAN ground state, with core levels and field gradients, in VASP, 2 runs (149 to 150 atoms): 416 to 450 s each on 16 vCPUs (AMD EPYC, Intel Xeon).", "single points with a core hole in r²SCAN, then LAK, then HSE06, in VASP, 3 runs (149 atoms): 2,532 to 2,954 s each on 16 vCPUs (AMD EPYC, Intel Xeon).", "LAK ground state, with core levels and field gradients, in VASP (149 atoms): 579 s on 16 vCPUs (AMD EPYC).", "HSE06 ground state, with core levels and field gradients, in VASP (149 atoms): 2,978 s on 16 vCPUs (Intel Xeon)."]}